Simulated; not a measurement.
{"material": "amorphous SiO₂/largely crystalline HfO₂ with an oxide layer of 75% Y and 25% Mg", "family": "dipole layers between amorphous silica and largely crystalline hafnia", "design": {"dopant": "Mg", "codopant": "Y", "share": 75}, "added_cations_1e14_per_cm2": {"Mg": 1.81, "Y": 5.44}, "method": "Learned potentials made this structure. NEP89 quenched the two films, and PET-MAD relaxed them, and then, with every mass set to 25 u, melted the middle of the stack at 5000 K, held it at 3200 K for 4.5 ps, cooled it to 1400 K in 9 ps and then to 100 K, and relaxed it. r²SCAN at 500 eV (PAW, Γ point, dipole correction) then relaxed it for up to 12 steps, towards 0.12 eV/Å. Atoms tagged 0 stayed where the potentials put them, and those tagged 2 moved as one body. The undoped stacks' and crystalline oxides' values were calculated beforehand in the DFT code, with the same PAW files. A threshold shift is the vacuum step of a blank, which is the same stack with a layer of HfO₂, less this stack's.", "check_against_measurements": "This method missed its check: for six elements, differences between mean shifts were 0.32 V off, where 0.25 was allowed and predicting no change gives 0.44. That supports a large change's direction, and not its size. The other quantities are unchecked. Measured with Y alone, in other stacks: −0.14 V for 0.1 nm of its oxide, and −0.22 V for 0.7 nm (Zheng et al., IEEE Transactions on Electron Devices, 2022).", "limits": "There is no silicon channel, gate metal or fixed charge, and the layer was put at the interface by hand. The potentials have no explicit long-range electrostatics. PET-MAD's energies favour large dipoles more than r²SCAN's do, so it probably exaggerates differences between layers. The slab's free faces can set its gap. The melt's height is fixed by an assumed volume for each oxide, which the added thickness mostly repeats.", "note": "This is one small glass. Its step scatters from glass to glass by 0.6 to 1.2 V, depending on the layer, so only the mean of many is a prediction. A state's shares are as the DFT code divides it among the atoms, and another division would give other shares.", "zero_of_the_shifts": "The blank only adds HfO₂ to HfO₂, which should shift nothing, yet its vacuum step lies 0.26 ± 0.05 V from that of the stack with no layer, for an unknown cause. So the zero of these shifts is unsure by about that much, and those from the blank were mostly more negative than the measured ones.", "threshold_shift_of_all_cells_V": {"mean": -0.417, "standard_error": 0.074, "cells": 127, "mean_from_the_stack_with_no_layer": -0.151}, "r2SCAN": {"vacuum_step_hafnia_less_silica_eV": -0.678, "slab_gap_eV": 4.06, "highest_filled_state_shares": {"O": 0.94, "Si": 0.0, "Hf": 0.02, "Y": 0.03, "Mg": 0.0}, "lowest_empty_state_shares": {"O": 0.56, "Si": 0.07, "Hf": 0.02, "Y": 0.31, "Mg": 0.03}, "threshold_shift_V": -0.915, "largest_force_left_eV_per_angstrom": 0.086, "dopants": {"Mg": {"effective_coordination_number": 3.88, "oxygen_bond_angstrom": 1.993, "share_of_its_oxygens_on_Si": 0.88, "share_of_its_oxygens_on_Hf": 0.12}, "Y": {"effective_coordination_number": 4.98, "oxygen_bond_angstrom": 2.242, "share_of_its_oxygens_on_Si": 0.63, "share_of_its_oxygens_on_Hf": 0.41}}, "Si_O_Si_bridges": 40, "oxygens_on_one_Si": 16, "O_O_bonds": 0}, "structure_from_the_learned_potentials": {"cell_angstrom": [10.5, 10.5, 29.0], "elements": "O O O Si O O Si O O Si Si Si O O Si Si O Si O Si O Si Si Si O O Si O Si O O O Si Si O O Si O O Si O O Si O O O O O O O O O O Si O Si Si O O Si O O O O O O O O Si O O O O O O O Hf Hf Hf Hf Hf Hf O Hf O Hf O O O O Hf O Hf O O O Hf O O Hf O O O O O O Hf Hf O O O O Hf Hf O O O O O O O O O O Hf O O O O O Hf Hf Hf Hf O Hf O Hf O O O O O Hf O Y Y O O Mg O Y O Y O O Y Y O Mg O O O", "tags": "1001000010000011101111011111001000101000010000101111001100011000011101012112222121111112122211222211221111112121212121112122212122112222121212211111111111111111111", "positions_angstrom": [[9.535, 0.748, 13.268], [1.394, 6.51, 7.466], [8.62, 4.161, 5.209], [0.46, 6.905, 11.1], [8.257, 10.079, 8.748], [5.277, 7.773, 5.681], [3.845, 8.242, 6.248], [9.301, 0.424, 6.647], [4.981, 8.481, 10.027], [4.896, 7.31, 8.959], [1.675, 0.043, 8.834], [8.517, 4.153, 8.337], [9.757, 8.275, 7.38], [2.667, 0.768, 7.797], [7.532, 0.667, 9.809], [8.396, 2.866, 16.292], [8.157, 4.042, 15.083], [6.628, 7.547, 6.534], [4.357, 6.031, 9.773], [2.868, 0.362, 11.9], [4.206, 2.411, 10.041], [6.937, 7.484, 13.564], [4.367, 3.67, 6.252], [5.542, 9.21, 11.324], [8.715, 1.103, 10.813], [10.086, 5.658, 11.783], [9.838, 4.176, 10.987], [0.334, 8.214, 11.996], [2.022, 5.938, 6.084], [6.277, 7.185, 8.101], [6.405, 10.423, 10.713], [3.202, 4.806, 6.117], [3.911, 0.792, 6.787], [8.727, 9.536, 7.298], [9.255, 3.269, 12.225], [3.847, 7.892, 7.852], [8.619, 1.714, 12.339], [3.892, 2.138, 5.829], [4.679, 3.568, 7.841], [0.535, 7.675, 8.187], [0.061, 2.708, 6.378], [0.724, 3.652, 10.445], [7.195, 4.681, 5.879], [7.486, 8.92, 6.467], [1.434, 8.998, 8.43], [0.747, 5.16, 5.367], [7.067, 1.902, 12.727], [3.81, 9.864, 6.006], [10.476, 7.081, 9.579], [6.666, 2.082, 9.435], [5.964, 7.895, 14.715], [1.809, 10.335, 12.983], [7.202, 4.192, 7.417], [10.064, 4.243, 6.028], [6.541, 8.283, 12.189], [3.62, 5.983, 11.264], [5.148, 2.332, 8.769], [7.341, 6.294, 5.818], [0.371, 0.977, 8.633], [6.614, 4.686, 14.781], [2.251, 0.246, 10.365], [2.702, 7.331, 5.494], [9.688, 4.899, 7.48], [8.979, 2.593, 8.453], [5.714, 4.137, 5.401], [2.044, 6.506, 11.098], [3.672, 4.443, 11.678], [8.629, 4.584, 9.903], [9.943, 1.676, 7.502], [4.167, 6.979, 12.373], [5.21, 1.019, 7.783], [4.195, 9.847, 12.071], [9.921, 0.861, 23.791], [2.777, 1.158, 16.009], [9.727, 1.826, 19.781], [1.172, 3.254, 21.775], [2.924, 4.672, 22.257], [1.172, 2.009, 23.363], [8.177, 7.254, 23.366], [9.863, 5.524, 18.12], [6.424, 4.673, 22.256], [8.177, 3.098, 19.731], [5.521, 3.61, 14.263], [10.015, 0.245, 18.497], [1.217, 4.33, 18.103], [1.182, 7.797, 16.01], [8.152, 6.348, 18.52], [8.183, 8.503, 21.784], [8.6, 3.746, 17.733], [1.173, 5.782, 21.976], [9.924, 9.918, 22.269], [1.175, 8.503, 21.783], [1.132, 3.006, 19.63], [3.036, 7.166, 19.815], [9.928, 8.55, 23.746], [2.923, 8.552, 23.739], [8.173, 2.007, 23.361], [2.921, 3.304, 23.731], [2.797, 8.7, 15.135], [6.373, 5.637, 18.157], [9.922, 3.303, 23.737], [4.672, 0.533, 21.972], [10.166, 9.595, 20.087], [4.631, 1.786, 17.85], [5.383, 7.297, 18.297], [2.881, 9.744, 20.144], [4.6, 8.564, 19.695], [2.731, 5.673, 18.494], [4.675, 5.786, 21.968], [2.929, 1.932, 19.654], [6.421, 3.303, 23.727], [2.85, 4.364, 20.177], [2.921, 9.92, 22.265], [6.31, 0.373, 18.11], [2.928, 6.109, 23.785], [4.48, 4.569, 18.216], [8.175, 0.53, 21.977], [9.888, 4.423, 20.058], [0.122, 9.378, 15.209], [6.526, 1.981, 19.488], [2.923, 0.863, 23.787], [5.714, 10.36, 16.192], [1.171, 0.531, 21.978], [4.67, 3.26, 21.773], [6.422, 9.921, 22.265], [6.476, 4.49, 19.973], [6.425, 6.11, 23.784], [4.239, 9.654, 18.044], [8.179, 3.254, 21.775], [8.176, 5.783, 21.972], [2.826, 0.671, 17.977], [4.642, 3.073, 19.568], [4.671, 2.009, 23.357], [4.676, 7.256, 23.363], [9.924, 6.108, 23.789], [9.924, 4.669, 22.261], [1.004, 1.579, 18.105], [1.175, 7.255, 23.367], [6.252, 5.386, 16.183], [6.426, 8.552, 23.737], [6.173, 9.796, 19.927], [4.674, 8.508, 21.781], [6.42, 0.863, 23.785], [1.334, 8.443, 19.716], [9.718, 2.049, 15.949], [5.275, 2.869, 12.033], [2.455, 8.126, 13.097], [8.221, 0.007, 17.854], [10.1, 6.271, 16.27], [9.773, 9.247, 13.338], [7.031, 5.774, 13.586], [4.623, 8.322, 16.239], [2.819, 6.839, 16.891], [4.969, 1.756, 15.635], [6.968, 2.17, 16.541], [8.541, 7.756, 13.75], [0.775, 0.853, 14.881], [9.59, 5.87, 14.162], [1.221, 9.485, 17.888], [2.509, 3.106, 10.818], [0.741, 6.831, 18.718], [1.066, 6.821, 14.249], [3.291, 1.858, 12.334]]}, "structure_after_r2SCAN": {"cell_angstrom": [10.5, 10.5, 29.0], "elements": "O O O Si O O Si O O Si Si Si O O Si Si O Si O Si O Si Si Si O O Si O Si O O O Si Si O O Si O O Si O O Si O O O O O O O O O O Si O Si Si O O Si O O O O O O O O Si O O O O O O O Hf Hf Hf Hf Hf Hf O Hf O Hf O O O O Hf O Hf O O O Hf O O Hf O O O O O O Hf Hf O O O O Hf Hf O O O O O O O O O O Hf O O O O O Hf Hf Hf Hf O Hf O Hf O O O O O Hf O Y Y O O Mg O Y O Y O O Y Y O Mg O O O", "tags": "1001000010000011101111011111001000101000010000101111001100011000011101012112222121111112122211222211221111112121212121112122212122112222121212211111111111111111111", "positions_angstrom": [[9.438, 0.742, 13.23], [1.394, 6.51, 7.466], [8.62, 4.161, 5.209], [0.4, 6.91, 11.066], [8.257, 10.079, 8.748], [5.277, 7.773, 5.681], [3.845, 8.242, 6.248], [9.301, 0.424, 6.647], [4.954, 8.511, 9.995], [4.896, 7.31, 8.959], [1.675, 0.043, 8.834], [8.517, 4.153, 8.337], [9.757, 8.275, 7.38], [2.667, 0.768, 7.797], [7.522, 0.675, 9.795], [8.142, 2.819, 16.24], [7.97, 3.989, 15.017], [6.628, 7.547, 6.534], [4.353, 6.045, 9.789], [2.828, 0.37, 11.904], [4.194, 2.404, 10.03], [6.806, 7.453, 13.535], [4.367, 3.67, 6.252], [5.498, 9.236, 11.299], [8.71, 1.129, 10.78], [10.057, 5.653, 11.747], [9.822, 4.177, 10.961], [0.241, 8.223, 11.948], [2.022, 5.938, 6.084], [6.277, 7.185, 8.101], [6.403, 10.43, 10.707], [3.202, 4.806, 6.117], [3.911, 0.792, 6.787], [8.727, 9.536, 7.298], [9.281, 3.276, 12.222], [3.847, 7.892, 7.852], [8.582, 1.748, 12.297], [3.892, 2.138, 5.829], [4.679, 3.568, 7.841], [0.535, 7.675, 8.187], [0.061, 2.708, 6.378], [0.691, 3.658, 10.38], [7.195, 4.681, 5.879], [7.486, 8.92, 6.467], [1.434, 8.998, 8.43], [0.747, 5.16, 5.367], [7.035, 1.995, 12.634], [3.81, 9.864, 6.006], [10.421, 7.068, 9.544], [6.666, 2.089, 9.412], [5.868, 7.9, 14.7], [1.752, 10.345, 12.962], [7.202, 4.192, 7.417], [10.064, 4.243, 6.028], [6.453, 8.272, 12.162], [3.552, 6.002, 11.251], [5.148, 2.332, 8.769], [7.341, 6.294, 5.818], [0.371, 0.977, 8.633], [6.446, 4.661, 14.726], [2.235, 0.257, 10.36], [2.702, 7.331, 5.494], [9.688, 4.899, 7.48], [8.979, 2.593, 8.453], [5.714, 4.137, 5.401], [1.986, 6.534, 11.037], [3.582, 4.457, 11.646], [8.591, 4.577, 9.903], [9.943, 1.676, 7.502], [4.06, 6.991, 12.38], [5.21, 1.019, 7.783], [4.162, 9.87, 12.048], [9.62, 0.907, 23.685], [2.524, 1.164, 15.97], [9.435, 1.854, 19.672], [0.871, 3.3, 21.669], [2.623, 4.717, 22.15], [0.871, 2.054, 23.257], [7.876, 7.299, 23.26], [9.59, 5.538, 18.02], [6.123, 4.718, 22.15], [7.899, 3.12, 19.64], [5.343, 3.593, 14.212], [9.727, 0.283, 18.381], [0.939, 4.353, 18.003], [0.977, 7.765, 15.957], [7.887, 6.355, 18.447], [7.882, 8.548, 21.678], [8.361, 3.739, 17.644], [0.872, 5.828, 21.87], [9.623, 9.963, 22.163], [0.874, 8.549, 21.677], [0.844, 3.033, 19.535], [2.745, 7.214, 19.705], [9.626, 8.595, 23.64], [2.622, 8.597, 23.633], [7.872, 2.052, 23.255], [2.62, 3.35, 23.625], [2.604, 8.714, 15.099], [6.106, 5.66, 18.078], [9.621, 3.348, 23.63], [4.371, 0.579, 21.866], [9.885, 9.647, 19.972], [4.349, 1.812, 17.787], [5.151, 7.331, 18.228], [2.583, 9.793, 20.016], [4.318, 8.593, 19.597], [2.448, 5.699, 18.412], [4.374, 5.832, 21.862], [2.655, 1.978, 19.592], [6.12, 3.348, 23.621], [2.554, 4.407, 20.076], [2.62, 9.965, 22.159], [6.031, 0.408, 18.034], [2.627, 6.154, 23.678], [4.207, 4.605, 18.127], [7.874, 0.575, 21.871], [9.603, 4.46, 19.954], [-0.062, 9.317, 15.088], [6.245, 2.019, 19.404], [2.622, 0.909, 23.681], [5.44, 10.4, 16.1], [0.87, 0.577, 21.872], [4.369, 3.305, 21.667], [6.122, 9.966, 22.158], [6.188, 4.527, 19.88], [6.124, 6.155, 23.678], [3.986, 9.671, 17.944], [7.878, 3.3, 21.669], [7.874, 5.828, 21.866], [2.564, 0.683, 17.954], [4.366, 3.111, 19.479], [4.37, 2.055, 23.251], [4.375, 7.301, 23.256], [9.623, 6.153, 23.682], [9.624, 4.715, 22.155], [0.75, 1.6, 18.042], [0.874, 7.3, 23.261], [6.052, 5.369, 16.109], [6.125, 8.597, 23.63], [5.869, 9.842, 19.852], [4.373, 8.554, 21.674], [6.12, 0.908, 23.679], [1.041, 8.48, 19.613], [9.433, 1.919, 15.962], [5.205, 2.916, 12.03], [2.315, 8.123, 13.081], [7.926, 0.012, 17.785], [9.872, 6.271, 16.171], [9.596, 9.214, 13.263], [6.855, 5.745, 13.529], [4.437, 8.343, 16.16], [2.618, 6.827, 16.799], [4.665, 1.78, 15.572], [6.686, 2.187, 16.492], [8.418, 7.686, 13.684], [0.587, 0.803, 14.872], [9.464, 5.812, 14.083], [0.946, 9.507, 17.777], [2.465, 3.093, 10.771], [0.468, 6.872, 18.58], [0.936, 6.771, 14.196], [3.246, 1.868, 12.33]]}, "run_times": ["melt and quench of 2 cells with the learned potential PET-MAD, 64 runs (163 atoms): 2,088 to 6,359 s each on 4 vCPUs (AMD EPYC, Intel Xeon).", "r²SCAN relaxation, 127 runs (163 atoms): 118 to 863 s each on 16 vCPUs (AMD EPYC, Intel Xeon).", "HSE06 single point, 4 runs (163 atoms): 732 to 803 s each on 16 vCPUs (AMD EPYC, Intel Xeon)."]}